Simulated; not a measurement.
{"formula": "C3H3O2Br", "space_group": "Cmc2_1", "property": "effective masses", "method": {"name": "r²SCAN+rVV10 without spin–orbit coupling or phonons, as the bare bands' conductivity masses, averaged over each edge's carriers at 300 K", "program": "The DFT code and BoltzTraP2 26.3.1"}, "notes": ["A carrier's mass is the harmonic mean over directions.", "The distance to the next band is the least at one k-point, among the states within 0.1 eV of the edge.", "Coordinates of k are in the reciprocal axes of the conventional cell.", "The remaining notes are on the crystal's structure and ground state.", "In a crystal of molecules, the gap in r²SCAN+rVV10 was typically 35 to 45% narrower than by G₀W₀ in our tests."], "caution": "Some of these results are doubtful; see the notes after them.", "values": {"electron_mass_mₑ": 5.8, "electron_masses_by_direction_mₑ": {"along c": 4.5, "along a": 5.0, "along b": 10}, "electron_density_of_states_mass_mₑ": 7.4, "effective_density_of_conduction_states_at_300_K_per_cm3": 5.1e+20, "conduction_bottom_at": "near k = (0.33, 0, 0)", "distance_to_the_next_conduction_band_eV": 0.12, "hole_mass_mₑ": 4.8, "hole_masses_by_direction_mₑ": {"along a": 3.0, "along c": 3.9, "along b": 23}, "hole_density_of_states_mass_mₑ": 7.4, "effective_density_of_valence_states_at_300_K_per_cm3": 5e+20, "valence_top_at": "near k = (0, 0.33, 0)", "distance_to_the_next_valence_band_eV": 0.53}, "structure": {"cell": {"a": 6.16, "b": 10.655, "c": 6.343}, "sites": [["C", "4a", 0, 0.1377, 0], ["C", "4a", 0, 0.2152, 0.3519], ["C", "4a", 0, 0.2409, 0.1412], ["H", "4a", 0, 0.046, 0.0807], ["H", "4a", 0, 0.117, 0.3986], ["H", "4a", 0, 0.2536, 0.6414], ["O", "4a", 0, 0.1415, 0.805], ["O", "4a", 0, 0.299, 0.5009], ["Br", "4a", 0, 0.4061, 0.0363]], "relaxed_in": "r²SCAN+rVV10", "starting_structure": "a measured one from the Crystallography Open Database"}, "ground_state": {"method": "r²SCAN+rVV10", "program": "dft", "energy_above_hull_meV_per_atom": 289, "magnetic_order": "none"}, "notes_on_the_results": {"notes": ["HSE06 puts the valence top at Γ, so the holes' masses may differ from these."], "on_the_method": {"known_error": "We have no test on crystals of molecules or on bands as narrow as its electrons' and holes', whose masses depend strongly on the functional, and whose real carriers often hop as small polarons."}}, "run_times": {"this_property": ["r²SCAN+rVV10 single point with band energies, 5 runs (18 atoms, 48 k-points): from 8 s (bands at 48 k-points) to 47 s (bands at 320 k-points) on 16 vCPUs (Intel Xeon), summing to 1.8 min.", "r²SCAN+rVV10 single point with band energies, 2 runs (18 atoms, 48 k-points): 15 s (bands at 2 k-points) and 16 s (bands at 16 k-points) on 4 vCPUs (Intel Xeon).", "BoltzTraP2, band interpolation and Boltzmann transport (18 atoms, 4 bands, 566 irreducible k-points): 20 s on 4 vCPUs (AMD EPYC).", "Together these used 31 vCPU-minutes."]}}